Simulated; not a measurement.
{"formula": "BaCuScS3", "space_group": "Cmcm", "property": "point defect", "of": {"defect": "Eu on Cu's site"}, "method": {"name": "r²SCAN supercell at one k-point, searched from several starting structures in PBEsol, corrected for its size, and set against HSE06's band edges", "program": "VASP 6.6.1, with our DFT code for the band edges and the permittivity, and pydefect 0.10.1 for the correction", "known_error": "Levels of a 4f shell weren't checked against measurement, but in r²SCAN Eu's lay 1.1 and 2.9 eV nearer the valence band, in two crystals, than an empirical model of spectra puts them; formation energies were 0.5 eV off for Schottky and Frenkel pairs, nearly all in halides, and a like calculation of neutral oxygen vacancies was 0.8 eV off."}, "notes": ["Charges from +2 to 0 were calculated, in a supercell of 60 atoms whose images lie 9.8 Å apart. There, at one mean-value k-point, away from Γ, VASP relaxed eight defect structures with PBEsol, and then, with r²SCAN, the best at each charge that the defect held. A relaxation stops, often at its first step in the second functional, once it is predicted to gain under 4 meV more in the first or 8 meV in the second, and that gain is counted. One that runs out of steps may have up to 50 meV left. The size correction (after Kumagai and Oba) uses a static permittivity of 13.6 to 19.8 by axis.", "Where Eu has a partly filled d or f shell, its levels are less sure, since r²SCAN misplaces such a shell. Spin–orbit coupling is left out, though it is strong in the f shell of Eu.", "Each charge's spin was set by Hund's rule. Only the nearest neighbours are listed, so longer bonds may be left out.", "The remaining notes are on the crystal's structure and ground state.", "r²SCAN puts Cu's and Ag's filled d levels too high, so such a compound's gap is typically 0.6 to 1.1 eV too narrow, and can close."], "caution": "Some of these results are doubtful; see the notes after them.", "values": {"host_band_gap_eV": 1.77, "stable_charges": [1, 0], "further_charges_may_be_stable": true, "transition_levels": [{"charges": "+1/0", "above_valence_band_eV": null, "below_conduction_band_eV": null}], "formation_energy_with_fermi_level_at_valence_band_top_eV": {"+1": 2.19, "0": null}, "formation_energy_with_fermi_level_in_mid_gap_eV": 3.08, "growth_for_these_energies": {"favours_the_defect": "most", "chemical_potentials_from_elements_at_0_K_eV": {"Eu": -3.42, "Cu": 0.0}, "in_equilibrium_with": ["elemental Cu", "solid Ba₃Sc₂S₆ from our own calculations", "solid Eu₆ScS₈ (structure by analogy)", "solid EuSc₂S₄ (structure by analogy)"]}, "unpaired_electrons": {"+1": 7}}, "structure": {"cell": {"a": 3.894, "b": 13.446, "c": 9.804}, "sites": [["Ba", "4c", 0, 0.256, 0.25], ["Cu", "4c", 0, 0.5329, 0.25], ["Sc", "4a", 0, 0, 0], ["S", "4c", 0, 0.9375, 0.25], ["S", "8f", 0, 0.3732, 0.5544]], "relaxed_in": "r²SCAN", "starting_structure": "a calculated one from the Materials Project"}, "ground_state": {"method": "r²SCAN", "program": "our DFT code", "energy_above_hull_meV_per_atom": 0, "magnetic_order": "none"}, "notes_on_the_results": {"notes": ["Aligned by the mean electrostatic potential, HSE06's valence-band top lies 0.56 eV below r²SCAN's, and its conduction-band bottom 0.15 eV above r²SCAN's, whose gap is 1.06 eV with the supercell's settings. Unless it is said below, a deep level stays put while those edges move, so its depth changes by that edge's shift.", "The level (+1/0) isn't given: a further electron may well be held like the one before it, but this method can't show how deeply. It isn't known whether the defect can turn negative. It isn't clear whether one of its orbitals shifts with a band edge from r²SCAN to HSE06, which leaves its level (+2/+1) unsettled.", "At a charge of +2, with six unpaired electrons and 92% of the atoms' spin on one Eu, it has 4 S at 2.55 to 2.59 Å, where Cu had 4 S at 2.30 to 2.33 Å, and lies 0.3 Å off the site. At a charge of +1, with seven unpaired electrons and 96% of the atoms' spin on one Eu, it has 4 S at 2.57 to 2.61 Å, where Cu had 4 S at 2.30 to 2.33 Å.", "At a charge of +2 the defect can capture an electron from the conduction-band bottom, which frees 1.23 eV. Its luminescence isn't settled, since its level (+2/+1) turns on whether one of its orbitals moves with a band edge, which is in doubt, so these numbers are only for information. The atoms then move, by 0.9 amu^½ Å in mass-weighted distance, and give 0.15 eV to phonons, so the emission peaks at 1.07 eV. Of that relaxation, 0.12 eV is the correction for the cell's size, mostly for the ions' polarisation beyond it. The motion and its forces are only those within the cell. They relax too little within the cell for the phonons' energy to be told from noise, but by a classical estimate the band is 0.21 eV wide at half its height at 300 K. As it came, that energy is 35 meV, for a Huang–Rhys factor of 4.5, which is only for information. The two states' parabolas cross 1.9 eV up, which is the classical barrier to capture without light. Any error in HSE06's gap passes into these energies.", "The energy at a charge of +2 turns on whether one of its orbitals shifts with a band edge from r²SCAN to HSE06, so neither that nor its levels are settled. Whether a charge more positive than +1 is stable isn't known, since that turns on an energy that this method can't give.", "These numbers aren't settled, and are only for information. With the Fermi level at the valence-band top, the formation energy came out at 1.65 eV at a charge of +2 and 3.93 eV or less at 0. A bound isn't a run's energy, but that of the next charge with a weakly bound carrier added. Counted from the valence-band top, the runs put the level (+2/+1) at 0.54 eV."]}, "run_times": {"this_property": ["Our DFT code, r²SCAN single point (12 atoms, 48 k-points): 8 s on 4 vCPUs (AMD EPYC).", "Our DFT code, HSE06 single point with band energies (12 atoms, 81 k-points, bands at 1 k-point): 2.0 min on 16 vCPUs (AMD EPYC).", "Our DFT code, r²SCAN single point with band energies (12 atoms, 96 k-points, bands at 4 k-points): 14 s on 4 vCPUs (AMD EPYC).", "Our DFT code, r²SCAN DFPT Γ-point phonons, permittivity and Born charges with their ground state (12 atoms, 96 k-points, further k-points of its own for the field's response): 51 s on 16 vCPUs (AMD EPYC).", "pydefect, finite-size charge corrections, 8 runs: 2 to 3 s each on 4 vCPUs (AMD EPYC), summing to 21 s.", "Its runs, timed or not, include those on the perfect crystal, and any on an element, but not those behind its hull of competing phases."]}}